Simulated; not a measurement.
{"formula": "Ag5F8", "space_group": "C2/m", "property": "magnetic ground state among collinear orders", "method": {"name": "r²SCAN", "program": "dft", "known_error": "On oxides and halides that come out as metals without a U in our tests, it told rightly whether a magnet has a net moment or is an antiferromagnet in 25 of 44, and gave moments to 32 of 38 that have no magnetic order. Its competing phases and elements may have used one too. Put on one zero, their energies agreed within 0.13 meV per atom in nine of ten, but about one magnetic run in fifty ended in another state."}, "notes": ["The moments are spins alone, and a site's is that within a sphere whose radius is about 0.4 of its atom's shortest bond.", "A label such as Ag1 counts that element's sites, in the structure's order.", "Without a U, r²SCAN can turn an insulating oxide or halide with moments into a metal.", "r²SCAN can give a metal moments that are too large, or that the real one lacks, and can choose the wrong order."], "caution": "Some of these results are doubtful; see the notes after them.", "values": {"magnetic_order": "ferrimagnetic", "kind_of_order_is_decided_in_this_method": false, "net_moment_μB_per_formula_unit": 1.0, "magnetisation_T": 0.058, "site_moments_μB": {"Ag1": -0.24, "Ag2": 0.32, "Ag3": 0.12, "F1": 0.11, "F2": 0.12}, "spin_polarisation_at_fermi_level_percent": -100, "whole_band_gap_of_the_insulating_spin_eV": 0.58, "list_of_orders": [{"order": "the ground state's order (spins opposed in none of the Ag2–Ag2 pairs at 3.38 Å, all of the Ag1–Ag2 pairs at 4.08 Å, all at 4.31 Å and none of the Ag2–Ag2 pairs at 4.77 Å)", "energy_meV_per_magnetic_atom": 0}, {"order": "spins opposed in none of the Ag2–Ag2 pairs at 3.38 Å, all of the Ag1–Ag2 pairs at 4.08 Å, none at 4.31 Å and all of the Ag2–Ag2 pairs at 4.77 Å", "energy_meV_per_magnetic_atom": 0.9}, {"order": "spins opposed in none of the Ag2–Ag2 pairs at 3.38 Å, none of the Ag1–Ag2 pairs at 4.08 Å, all at 4.31 Å and all of the Ag2–Ag2 pairs at 4.77 Å", "energy_meV_per_magnetic_atom": 2.6}, {"order": "spins opposed in all of the Ag2–Ag2 pairs at 3.38 Å, half of the Ag1–Ag2 pairs at 4.08 Å, half at 4.31 Å and all of the Ag2–Ag2 pairs at 4.77 Å", "energy_meV_per_magnetic_atom": 40}]}, "structure": {"cell": {"a": 9.536, "b": 7.139, "c": 7.922, "beta": 132.01}, "sites": [["Ag", "2a", 0, 0, 0], ["Ag", "4h", 0, 0.2364, 0.5], ["Ag", "4i", 0.4184, 0, 0.0947], ["F", "4i", 0.205, 0, 0.6801], ["F", "4i", 0.3366, 0, 0.3155], ["F", "8j", 0.0498, 0.2052, 0.8643]], "relaxed_in": "r²SCAN", "starting_structure": "a calculated one from the Alexandria database"}, "ground_state": {"method": "r²SCAN", "program": "dft", "energy_above_hull_meV_per_atom": 55}, "notes_on_the_results": {"notes": ["A second start reached a lower form with another magnetic state, so the kind of order isn't decided.", "By their coarse meshes of k-points, the list's energies can be several meV off.", "The polarisation is averaged over about 0.1 eV, and is negative since it favours the minority spin.", "The crystal's relaxation moved far from the starting structure.", "Started from a learned potential's guess instead, DFT relaxes the crystal into another form, with space group C2/m and 14.94 Å³ per atom, which is 21 meV per atom lower, and which the energy above the hull doesn't count. That form is antiferromagnetic, with moments of up to 0.43 μB within atomic spheres.", "The magnetic order is undecided, since the lowest states are too close to rank with confidence. One of them has opposed spins and no net moment, and the values are for another. Spins are parallel out to 3.76 Å, and opposed in all of the Ag1–Ag2 pairs at 4.08 Å and in all at 4.31 Å.", "This is the lowest state found from 16 collinear starts. The list's distances and energies, per magnetic atom, are from rougher runs with fewer k-points, on the structure relaxed from parallel spins. With the full k-points, and relaxed only where that promised a gain, this state lies 3.3 meV per magnetic atom below parallel spins. The list leaves out further states, from +3.3 up. The atoms that count as magnetic here are 3/5 of the Ag.", "It is a half-metal, with its gap in the majority spin."]}}